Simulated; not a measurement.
{"material": "amorphous Al₀.₈Ge₀.₂O₁.₁₆N₀.₂₉ on GaN", "family": "amorphous insulators on GaN and silicon carbide", "design": {"channel": "GaN", "host": "Al", "guest": "Ge", "share": 0.2, "nitrogen": 0.2}, "what": "one periodic stack of amorphous Al₀.₈Ge₀.₂O₁.₁₆N₀.₂₉ and GaN(0001), with two interfaces", "formula": "Al44Ga120Ge11H18N138O70", "method": "Quenched from the melt with the learned potential PET-MAD, and partly relaxed in r²SCAN with the channel's inner planes held. The barriers use this stack's line-up, HSE06 edges for the channel, and dielectric-dependent PBE0 edges for the vibrating glass. The channel is two mirrored halves, whose backs are capped with hydrogen and face each other across a gap.", "check_against_measurements": {"summary": "Barriers for holes were compared with 18 photoemission values from three groups, mostly of simple oxides on GaN. A change of insulator within one group's values was 0.63 eV off, against 1.03 eV for predicting no change, but among the metal oxides alone it was hardly better than predicting no change. Barriers for electrons failed the same check (1.6 eV off, no better than no change), and oxynitrides, the interface's own dipole and the other properties are unchecked.", "properties": {"barrier for holes": {"bar": "missed, with an error in a change of 0.63 eV, where 0.5 was allowed and predicting no change gives 1.03", "least_change_taken_as_resolved": "0.65 eV"}}, "failed": {"barrier for electrons": "an error in a change of 1.63 eV, against a bar of 0.50 and 1.60 for predicting no change"}}, "known_limit": "Against 12 measured cases on GaN and SiC, ten of this method's conduction edges were within about 0.8 eV, as often high as low. MgO's was about 3 eV too low, and that of an oxide of Al and Ti 1.5 eV too high. So a change in the barrier for electrons between insulators was no better than predicting none.", "caveats": ["By our own rule, a cell is partly crystallised if its cations' strongest Bragg peak is over half a perfect crystal's. Glassy ones have 0.15 to 0.4 of it, and some lie between.", "The hybrid's gaps of these glasses can miss those of real films by about 2 eV either way. Silica's is 9.9 eV against a measured 8.9 (Afanas'ev and Stesmans, 2000), and MgO's barriers on GaN are 2.3 eV for holes and 0.1 for electrons, against a measured 1.2 and 2.8 (Supardan and colleagues, 2019)."], "against_photoemission": "This very pair wasn't compared. In the check's Al₂O₃ on GaN, the insulator's conduction edge over the channel's valence edge is 0.13 eV above the median of 3 series of measurements (whose values span 0.8 eV), and the barrier for holes is within 0.1 eV of the median of 2 series of measurements (whose values span 0.8 eV). Nitrogen moves the valence edge, and this design may miss by another amount.", "quench_ps": 13.8, "partly_crystallised": false, "strongest_bragg_peak_of_the_cations": 0.197, "barriers_ev": {"electrons": 1.029, "holes": 1.431}, "r2scan_gap_at_one_k_point_ev": 1.31, "largest_force_left_ev_angstrom": 0.123, "structure_from_learned_potential": {"lattice_angstrom": [[9.567, 5.524, 0.0], [-9.567, 5.524, 0.0], [0.0, 0.0, 47.379]], "sites_fractional": [["Ga", 0.0018, 0.5044, 0.5938], ["Ga", 0.1736, 0.8377, 0.593], ["Ga", 0.0017, 0.9979, 0.5894], ["Ga", 0.1671, 0.3359, 0.5918], ["Ga", 0.329, 0.6702, 0.5922], ["Ga", 0.3379, 0.1713, 0.5913], ["Ga", 0.4965, 0.514, 0.5983], ["Ga", 0.6701, 0.844, 0.5925], ["Ga", 0.504, 0.0065, 0.5925], ["Ga", 0.6698, 0.338, 0.5911], ["Ga", 0.8336, 0.6696, 0.5905], ["Ga", 0.8339, 0.169, 0.5885], ["N", 0.1639, 0.6678, 0.5781], ["N", 0.34, 0.0075, 0.578], ["N", 0.1691, 0.1665, 0.5777], ["N", 0.3346, 0.5055, 0.5793], ["N", 0.5005, 0.8374, 0.5793], ["N", 0.5045, 0.3472, 0.5806], ["N", 0.6642, 0.6711, 0.5805], ["N", 0.836, 0.0025, 0.5767], ["N", 0.6669, 0.1706, 0.5777], ["N", 0.8359, 0.5046, 0.5784], ["N", 0.0037, 0.8326, 0.5784], ["N", 0.0011, 0.3393, 0.5783], ["Ga", 0.1658, 0.6666, 0.5376], ["Ga", 0.3344, 0.0011, 0.5374], ["Ga", 0.1673, 0.1668, 0.537], ["Ga", 0.3346, 0.5011, 0.5381], ["Ga", 0.4999, 0.8338, 0.5379], ["Ga", 0.5008, 0.3365, 0.5385], ["Ga", 0.6647, 0.6661, 0.5384], ["Ga", 0.8332, 0.9996, 0.5364], ["Ga", 0.6658, 0.1667, 0.5368], ["Ga", 0.8344, 0.5005, 0.5374], ["Ga", 0.0013, 0.8331, 0.5372], ["Ga", 0.0012, 0.3354, 0.5373], ["N", 0.0, 0.5, 0.5239], ["N", 0.1667, 0.8333, 0.5239], ["N", 0.0, 0.0, 0.5239], ["N", 0.1667, 0.3333, 0.5239], ["N", 0.3333, 0.6667, 0.5239], ["N", 0.3333, 0.1667, 0.5239], ["N", 0.5, 0.5, 0.5239], ["N", 0.6667, 0.8333, 0.5239], ["N", 0.5, 0.0, 0.5239], ["N", 0.6667, 0.3333, 0.5239], ["N", 0.8333, 0.6667, 0.5239], ["N", 0.8333, 0.1667, 0.5239], ["Ga", 0.0, 0.5, 0.4826], ["Ga", 0.1667, 0.8333, 0.4826], ["Ga", 0.0, 0.0, 0.4826], ["Ga", 0.1667, 0.3333, 0.4826], ["Ga", 0.3333, 0.6667, 0.4826], ["Ga", 0.3333, 0.1667, 0.4826], ["Ga", 0.5, 0.5, 0.4826], ["Ga", 0.6667, 0.8333, 0.4826], ["Ga", 0.5, 0.0, 0.4826], ["Ga", 0.6667, 0.3333, 0.4826], ["Ga", 0.8333, 0.6667, 0.4826], ["Ga", 0.8333, 0.1667, 0.4826], ["N", 0.1667, 0.6667, 0.469], ["N", 0.3333, 1.0, 0.469], ["N", 0.1667, 0.1667, 0.469], ["N", 0.3333, 0.5, 0.469], ["N", 0.5, 0.8333, 0.469], ["N", 0.5, 0.3333, 0.469], ["N", 0.6667, 0.6667, 0.469], ["N", 0.8333, 1.0, 0.469], ["N", 0.6667, 0.1667, 0.469], ["N", 0.8333, 0.5, 0.469], ["N", 0.0, 0.8333, 0.469], ["N", 1.0, 0.3333, 0.469], ["Ga", 0.1667, 0.6667, 0.4277], ["Ga", 0.3333, 1.0, 0.4277], ["Ga", 0.1667, 0.1667, 0.4277], ["Ga", 0.3333, 0.5, 0.4277], ["Ga", 0.5, 0.8333, 0.4277], ["Ga", 0.5, 0.3333, 0.4277], ["Ga", 0.6667, 0.6667, 0.4277], ["Ga", 0.8333, 1.0, 0.4277], ["Ga", 0.6667, 0.1667, 0.4277], ["Ga", 0.8333, 0.5, 0.4277], ["Ga", 0.0, 0.8333, 0.4277], ["Ga", 1.0, 0.3333, 0.4277], ["N", 0.0, 0.5, 0.4142], ["N", 0.1667, 0.8333, 0.4142], ["N", 0.0, 0.0, 0.4142], ["N", 0.1667, 0.3333, 0.4142], ["N", 0.3333, 0.6667, 0.4142], ["N", 0.3333, 0.1667, 0.4142], ["N", 0.5, 0.5, 0.4142], ["N", 0.6667, 0.8333, 0.4142], ["N", 0.5, 0.0, 0.4142], ["N", 0.6667, 0.3333, 0.4142], ["N", 0.8333, 0.6667, 0.4142], ["N", 0.8333, 0.1667, 0.4142], ["Ga", 0.0, 0.5, 0.3729], ["Ga", 0.1667, 0.8333, 0.3729], ["Ga", 0.0, 0.0, 0.3729], ["Ga", 0.1667, 0.3333, 0.3729], ["Ga", 0.3333, 0.6667, 0.3729], ["Ga", 0.3333, 0.1667, 0.3729], ["Ga", 0.5, 0.5, 0.3729], ["Ga", 0.6667, 0.8333, 0.3729], ["Ga", 0.5, 0.0, 0.3729], ["Ga", 0.6667, 0.3333, 0.3729], ["Ga", 0.8333, 0.6667, 0.3729], ["Ga", 0.8333, 0.1667, 0.3729], ["N", 0.1667, 0.6667, 0.3594], ["N", 0.3333, 1.0, 0.3594], ["N", 0.1667, 0.1667, 0.3594], ["N", 0.3333, 0.5, 0.3594], ["N", 0.5, 0.8333, 0.3594], ["N", 0.5, 0.3333, 0.3594], ["N", 0.6667, 0.6667, 0.3594], ["N", 0.8333, 1.0, 0.3594], ["N", 0.6667, 0.1667, 0.3594], ["N", 0.8333, 0.5, 0.3594], ["N", 0.0, 0.8333, 0.3594], ["N", 1.0, 0.3333, 0.3594], ["H", 0.3333, 1.0, 0.3379], ["H", 0.1667, 0.1667, 0.3379], ["H", 0.3333, 0.5, 0.3379], ["H", 0.5, 0.8333, 0.3379], ["H", 0.6667, 0.6667, 0.3379], ["H", 0.6667, 0.1667, 0.3379], ["H", 0.8333, 0.5, 0.3379], ["H", 0.0, 0.8333, 0.3379], ["H", 1.0, 0.3333, 0.3379], ["Ga", 0.0072, 0.5067, 0.9997], ["Ga", 0.1714, 0.8337, 0.0002], ["Ga", 0.0105, 0.9997, 0.9995], ["Ga", 0.1692, 0.3341, 0.0008], ["Ga", 0.3332, 0.6622, 0.9997], ["Ga", 0.3403, 0.1684, 0.9991], ["Ga", 0.4936, 0.4939, 0.9996], ["Ga", 0.6701, 0.8281, 0.9997], ["Ga", 0.5045, 0.9983, 0.0035], ["Ga", 0.6734, 0.3333, 0.999], ["Ga", 0.8293, 0.662, 0.0014], ["Ga", 0.8441, 0.1625, 0.0014], ["N", 0.1696, 0.6697, 0.0146], ["N", 0.3384, 0.0007, 0.0136], ["N", 0.1734, 0.1681, 0.0138], ["N", 0.3322, 0.4973, 0.0153], ["N", 0.5042, 0.8321, 0.0128], ["N", 0.507, 0.3321, 0.013], ["N", 0.6627, 0.6613, 0.0141], ["N", 0.8382, 0.9918, 0.0144], ["N", 0.6733, 0.1651, 0.0122], ["N", 0.8364, 0.4979, 0.0137], ["N", 0.0012, 0.8293, 0.0126], ["N", 0.0026, 0.3372, 0.0132], ["Ga", 0.1672, 0.6669, 0.055], ["Ga", 0.3332, 0.0005, 0.0552], ["Ga", 0.1674, 0.1668, 0.0547], ["Ga", 0.3334, 0.4995, 0.0553], ["Ga", 0.5004, 0.8321, 0.0549], ["Ga", 0.501, 0.3336, 0.0543], ["Ga", 0.6655, 0.6657, 0.0549], ["Ga", 0.8339, 0.9979, 0.055], ["Ga", 0.6684, 0.1677, 0.0549], ["Ga", 0.8341, 0.4997, 0.0548], ["Ga", 0.0, 0.8328, 0.0545], ["Ga", 0.0015, 0.3352, 0.0547], ["N", 0.0, 0.5, 0.0683], ["N", 0.1667, 0.8333, 0.0683], ["N", 0.0, 0.0, 0.0683], ["N", 0.1667, 0.3333, 0.0683], ["N", 0.3333, 0.6667, 0.0683], ["N", 0.3333, 0.1667, 0.0683], ["N", 0.5, 0.5, 0.0683], ["N", 0.6667, 0.8333, 0.0683], ["N", 0.5, 0.0, 0.0683], ["N", 0.6667, 0.3333, 0.0683], ["N", 0.8333, 0.6667, 0.0683], ["N", 0.8333, 0.1667, 0.0683], ["Ga", 0.0, 0.5, 0.1096], ["Ga", 0.1667, 0.8333, 0.1096], ["Ga", 0.0, 0.0, 0.1096], ["Ga", 0.1667, 0.3333, 0.1096], ["Ga", 0.3333, 0.6667, 0.1096], ["Ga", 0.3333, 0.1667, 0.1096], ["Ga", 0.5, 0.5, 0.1096], ["Ga", 0.6667, 0.8333, 0.1096], ["Ga", 0.5, 0.0, 0.1096], ["Ga", 0.6667, 0.3333, 0.1096], ["Ga", 0.8333, 0.6667, 0.1096], ["Ga", 0.8333, 0.1667, 0.1096], ["N", 0.1667, 0.6667, 0.1231], ["N", 0.3333, 1.0, 0.1231], ["N", 0.1667, 0.1667, 0.1231], ["N", 0.3333, 0.5, 0.1231], ["N", 0.5, 0.8333, 0.1231], ["N", 0.5, 0.3333, 0.1231], ["N", 0.6667, 0.6667, 0.1231], ["N", 0.8333, 1.0, 0.1231], ["N", 0.6667, 0.1667, 0.1231], ["N", 0.8333, 0.5, 0.1231], ["N", 0.0, 0.8333, 0.1231], ["N", 1.0, 0.3333, 0.1231], ["Ga", 0.1667, 0.6667, 0.1644], ["Ga", 0.3333, 1.0, 0.1644], ["Ga", 0.1667, 0.1667, 0.1644], ["Ga", 0.3333, 0.5, 0.1644], ["Ga", 0.5, 0.8333, 0.1644], ["Ga", 0.5, 0.3333, 0.1644], ["Ga", 0.6667, 0.6667, 0.1644], ["Ga", 0.8333, 1.0, 0.1644], ["Ga", 0.6667, 0.1667, 0.1644], ["Ga", 0.8333, 0.5, 0.1644], ["Ga", 0.0, 0.8333, 0.1644], ["Ga", 1.0, 0.3333, 0.1644], ["N", 0.0, 0.5, 0.178], ["N", 0.1667, 0.8333, 0.178], ["N", 0.0, 0.0, 0.178], ["N", 0.1667, 0.3333, 0.178], ["N", 0.3333, 0.6667, 0.178], ["N", 0.3333, 0.1667, 0.178], ["N", 0.5, 0.5, 0.178], ["N", 0.6667, 0.8333, 0.178], ["N", 0.5, 0.0, 0.178], ["N", 0.6667, 0.3333, 0.178], ["N", 0.8333, 0.6667, 0.178], ["N", 0.8333, 0.1667, 0.178], ["Ga", 0.0, 0.5, 0.2193], ["Ga", 0.1667, 0.8333, 0.2193], ["Ga", 0.0, 0.0, 0.2193], ["Ga", 0.1667, 0.3333, 0.2193], ["Ga", 0.3333, 0.6667, 0.2193], ["Ga", 0.3333, 0.1667, 0.2193], ["Ga", 0.5, 0.5, 0.2193], ["Ga", 0.6667, 0.8333, 0.2193], ["Ga", 0.5, 0.0, 0.2193], ["Ga", 0.6667, 0.3333, 0.2193], ["Ga", 0.8333, 0.6667, 0.2193], ["Ga", 0.8333, 0.1667, 0.2193], ["N", 0.1667, 0.6667, 0.2328], ["N", 0.3333, 1.0, 0.2328], ["N", 0.1667, 0.1667, 0.2328], ["N", 0.3333, 0.5, 0.2328], ["N", 0.5, 0.8333, 0.2328], ["N", 0.5, 0.3333, 0.2328], ["N", 0.6667, 0.6667, 0.2328], ["N", 0.8333, 1.0, 0.2328], ["N", 0.6667, 0.1667, 0.2328], ["N", 0.8333, 0.5, 0.2328], ["N", 0.0, 0.8333, 0.2328], ["N", 1.0, 0.3333, 0.2328], ["H", 0.3333, 1.0, 0.2543], ["H", 0.1667, 0.1667, 0.2543], ["H", 0.3333, 0.5, 0.2543], ["H", 0.5, 0.8333, 0.2543], ["H", 0.6667, 0.6667, 0.2543], ["H", 0.6667, 0.1667, 0.2543], ["H", 0.8333, 0.5, 0.2543], ["H", 0.0, 0.8333, 0.2543], ["H", 1.0, 0.3333, 0.2543], ["O", 0.3112, 0.1617, 0.7619], ["Al", 0.3964, 0.3754, 0.7091], ["Al", 0.9221, 0.0825, 0.8807], ["Al", 0.7145, 0.5745, 0.8954], ["N", 0.002, 0.0414, 0.7645], ["O", 0.0803, 0.0279, 0.9616], ["O", 0.5364, 0.2286, 0.9145], ["O", 0.6112, 0.57, 0.7679], ["Al", 0.6526, 0.7351, 0.7855], ["Al", 0.3145, 0.3288, 0.6451], ["O", 0.4478, 0.7951, 0.6714], ["O", 0.0737, 0.8791, 0.9141], ["N", 0.7839, 0.3821, 0.8605], ["O", 0.8263, 0.6657, 0.6307], ["Ge", 0.835, 0.7814, 0.8438], ["Al", 0.2588, 0.9444, 0.7088], ["N", 0.9325, 0.6822, 0.8423], ["O", 0.5857, 0.2043, 0.6739], ["N", 0.3013, 0.6375, 0.962], ["Ge", 0.1078, 0.7607, 0.8289], ["N", 0.1878, 0.5032, 0.6842], ["O", 0.328, 0.976, 0.9124], ["O", 0.7046, 0.8082, 0.7507], ["O", 0.2328, 0.313, 0.7284], ["Ge", 0.0027, 0.9694, 0.7993], ["O", 0.7208, 0.4559, 0.8075], ["Al", 0.2175, 0.0057, 0.941], ["N", 0.4683, 0.485, 0.9605], ["O", 0.7577, 0.7287, 0.9149], ["Al", 0.842, 0.5158, 0.9464], ["O", 0.0649, 0.4864, 0.8741], ["N", 0.2827, 0.479, 0.9088], ["Al", 0.5838, 0.5802, 0.6714], ["O", 0.8613, 0.156, 0.8533], ["Al", 0.7294, 0.3142, 0.7931], ["O", 0.4638, 0.4569, 0.8141], ["Al", 0.3088, 0.4914, 0.947], ["N", 0.1365, 0.9217, 0.8117], ["O", 0.9573, 0.8343, 0.6781], ["O", 0.685, 0.8193, 0.96], ["O", 0.1992, 0.6952, 0.9097], ["Ge", 0.3708, 0.7202, 0.8207], ["O", 0.6734, 0.4833, 0.671], ["O", 0.1637, 0.3256, 0.9611], ["O", 0.8562, 0.5458, 0.9091], ["O", 0.7147, 0.3394, 0.6293], ["Al", 0.5643, 0.4269, 0.7905], ["Al", 0.2613, 0.3208, 0.8918], ["O", 0.392, 0.3698, 0.867], ["O", 0.9698, 0.9816, 0.6287], ["O", 0.7147, 0.3434, 0.9593], ["Al", 0.0448, 0.1569, 0.9463], ["O", 0.5289, 0.0199, 0.6325], ["O", 0.6913, 0.0402, 0.6848], ["O", 0.7569, 0.0974, 0.7533], ["N", 0.8176, 0.8367, 0.8078], ["Al", 0.8188, 0.511, 0.6469], ["Ge", 0.7245, 0.2064, 0.854], ["Al", 0.491, 0.0564, 0.826], ["O", 0.8896, 0.3801, 0.7751], ["O", 0.3352, 0.9832, 0.675], ["O", 0.8912, 0.1287, 0.9663], ["N", 0.1534, 0.305, 0.6303], ["Al", 0.8476, 0.2723, 0.7442], ["Al", 0.5985, 0.1159, 0.7038], ["O", 0.3698, 0.1589, 0.9609], ["Al", 0.0804, 0.4827, 0.7867], ["Al", 0.9035, 0.4309, 0.8902], ["Al", 0.0214, 0.4627, 0.6669], ["Al", 0.649, 0.6401, 0.7321], ["Al", 0.4139, 0.1589, 0.662], ["O", 0.3122, 0.6874, 0.6304], ["O", 0.1579, 0.4992, 0.7548], ["O", 0.0643, 0.3719, 0.8149], ["Al", 0.8888, 0.1615, 0.6933], ["O", 0.1997, 0.8491, 0.9611], ["O", 0.4403, 0.0495, 0.7256], ["N", 0.5034, 0.561, 0.7064], ["N", 0.1082, 0.1325, 0.8217], ["O", 0.8305, 0.1482, 0.6276], ["O", 0.1631, 0.0442, 0.7139], ["Al", 0.184, 0.8358, 0.8938], ["O", 0.0944, 0.2366, 0.8733], ["O", 0.2131, 0.8035, 0.8592], ["O", 0.9178, 0.5412, 0.6818], ["N", 0.9106, 0.0419, 0.9186], ["O", 0.5024, 0.7185, 0.8008], ["N", 0.9019, 0.9154, 0.8695], ["Al", 0.676, 0.2114, 0.9319], ["Al", 0.1854, 0.6882, 0.9475], ["Al", 0.627, 0.8716, 0.6649], ["O", 0.2203, 0.8674, 0.6293], ["O", 0.2801, 0.083, 0.869], ["O", 0.1683, 0.6488, 0.809], ["Al", 0.3404, 0.6062, 0.6603], ["O", 0.9835, 0.5149, 0.6331], ["O", 0.7029, 0.7663, 0.6749], ["Al", 0.9171, 0.8803, 0.907], ["O", 0.8831, 0.0111, 0.7134], ["Ge", 0.4357, 0.106, 0.8876], ["N", 0.6734, 0.6014, 0.8573], ["O", 0.5239, 0.3348, 0.7219], ["Al", 0.3583, 0.867, 0.6471], ["O", 0.6743, 0.1708, 0.8161], ["O", 0.3645, 0.2051, 0.6301], ["O", 0.8277, 0.2823, 0.9116], ["O", 0.0075, 0.5588, 0.9606], ["O", 0.0074, 0.1295, 0.6735], ["O", 0.5825, 0.4763, 0.9186], ["O", 0.3498, 0.2691, 0.6782], ["O", 0.4038, 0.8879, 0.8152], ["N", 0.4512, 0.5208, 0.6419], ["Al", 0.7112, 0.1912, 0.6475], ["Ge", 0.2448, 0.0884, 0.8319], ["Al", 0.6429, 0.6337, 0.945], ["N", 0.5471, 0.0755, 0.8642], ["Al", 0.9569, 0.6981, 0.7005], ["O", 0.7844, 0.6216, 0.9632], ["Al", 0.8271, 0.9889, 0.748], ["O", 0.1211, 0.7815, 0.7155], ["O", 0.2697, 0.2209, 0.92], ["O", 0.6341, 0.0477, 0.9447], ["Al", 0.7762, 0.515, 0.841], ["Al", 0.1569, 0.4332, 0.7212], ["O", 0.6956, 0.8579, 0.6312], ["N", 0.3667, 0.622, 0.8531], ["Ge", 0.0509, 0.245, 0.8365], ["O", 0.8743, 0.287, 0.6708], ["Al", 0.8404, 0.8209, 0.6469], ["Al", 0.7587, 0.9947, 0.944], ["Ge", 0.4752, 0.524, 0.8479], ["Al", 0.4474, 0.3179, 0.9365], ["Ge", 0.2373, 0.5759, 0.8856], ["Al", 0.9909, 0.1513, 0.6377], ["O", 0.9772, 0.2898, 0.721], ["O", 0.5823, 0.2848, 0.7734], ["O", 0.4147, 0.1588, 0.8191], ["O", 0.7896, 0.6052, 0.7207], ["Al", 0.467, 0.1965, 0.7462], ["Ge", 0.1636, 0.1418, 0.7455], ["Al", 0.0092, 0.9963, 0.6935], ["Al", 0.6999, 0.4251, 0.7048], ["O", 0.7235, 0.2827, 0.7212]]}, "structure_after_r2scan": {"lattice_angstrom": [[9.567, 5.524, 0.0], [-9.567, 5.524, 0.0], [0.0, 0.0, 47.379]], "sites_fractional": [["Ga", 0.998, 0.502, 0.594], ["Ga", 0.17, 0.8356, 0.593], ["Ga", 0.9977, 0.9952, 0.5897], ["Ga", 0.1631, 0.3327, 0.5918], ["Ga", 0.325, 0.6672, 0.5923], ["Ga", 0.3345, 0.1687, 0.5913], ["Ga", 0.4925, 0.5116, 0.5982], ["Ga", 0.666, 0.841, 0.5925], ["Ga", 0.5001, 0.0034, 0.5925], ["Ga", 0.6661, 0.3352, 0.5911], ["Ga", 0.83, 0.6667, 0.5906], ["Ga", 0.8301, 0.1664, 0.5887], ["N", 0.1605, 0.6655, 0.5783], ["N", 0.3368, 0.0052, 0.578], ["N", 0.1655, 0.1633, 0.5778], ["N", 0.3306, 0.5029, 0.5794], ["N", 0.4967, 0.8346, 0.5794], ["N", 0.5012, 0.3447, 0.5806], ["N", 0.6612, 0.6689, 0.5804], ["N", 0.8325, 0.0001, 0.5768], ["N", 0.6634, 0.1677, 0.5778], ["N", 0.8326, 0.502, 0.5785], ["N", 0.9999, 0.8304, 0.5785], ["N", 0.9972, 0.3369, 0.5784], ["Ga", 0.1656, 0.6663, 0.5377], ["Ga", 0.3341, 0.0009, 0.5374], ["Ga", 0.1671, 0.1666, 0.5371], ["Ga", 0.3343, 0.5009, 0.5382], ["Ga", 0.4996, 0.8337, 0.5379], ["Ga", 0.5005, 0.3364, 0.5385], ["Ga", 0.6645, 0.666, 0.5384], ["Ga", 0.833, 0.9995, 0.5365], ["Ga", 0.6655, 0.1664, 0.5369], ["Ga", 0.8344, 0.5004, 0.5375], ["Ga", 0.001, 0.8329, 0.5373], ["Ga", 0.0008, 0.3353, 0.5374], ["N", 0.0, 0.5, 0.5239], ["N", 0.1667, 0.8333, 0.5239], ["N", 0.0, 0.0, 0.5239], ["N", 0.1667, 0.3333, 0.5239], ["N", 0.3333, 0.6667, 0.5239], ["N", 0.3333, 0.1667, 0.5239], ["N", 0.5, 0.5, 0.5239], ["N", 0.6667, 0.8333, 0.5239], ["N", 0.5, 0.0, 0.5239], ["N", 0.6667, 0.3333, 0.5239], ["N", 0.8333, 0.6667, 0.5239], ["N", 0.8333, 0.1667, 0.5239], ["Ga", 0.0, 0.5, 0.4826], ["Ga", 0.1667, 0.8333, 0.4826], ["Ga", 0.0, 0.0, 0.4826], ["Ga", 0.1667, 0.3333, 0.4826], ["Ga", 0.3333, 0.6667, 0.4826], ["Ga", 0.3333, 0.1667, 0.4826], ["Ga", 0.5, 0.5, 0.4826], ["Ga", 0.6667, 0.8333, 0.4826], ["Ga", 0.5, 0.0, 0.4826], ["Ga", 0.6667, 0.3333, 0.4826], ["Ga", 0.8333, 0.6667, 0.4826], ["Ga", 0.8333, 0.1667, 0.4826], ["N", 0.1667, 0.6667, 0.469], ["N", 0.3333, 1.0, 0.469], ["N", 0.1667, 0.1667, 0.469], ["N", 0.3333, 0.5, 0.469], ["N", 0.5, 0.8333, 0.469], ["N", 0.5, 0.3333, 0.469], ["N", 0.6667, 0.6667, 0.469], ["N", 0.8333, 1.0, 0.469], ["N", 0.6667, 0.1667, 0.469], ["N", 0.8333, 0.5, 0.469], ["N", 0.0, 0.8333, 0.469], ["N", 1.0, 0.3333, 0.469], ["Ga", 0.1667, 0.6667, 0.4277], ["Ga", 0.3333, 1.0, 0.4277], ["Ga", 0.1667, 0.1667, 0.4277], ["Ga", 0.3333, 0.5, 0.4277], ["Ga", 0.5, 0.8333, 0.4277], ["Ga", 0.5, 0.3333, 0.4277], ["Ga", 0.6667, 0.6667, 0.4277], ["Ga", 0.8333, 1.0, 0.4277], ["Ga", 0.6667, 0.1667, 0.4277], ["Ga", 0.8333, 0.5, 0.4277], ["Ga", 0.0, 0.8333, 0.4277], ["Ga", 1.0, 0.3333, 0.4277], ["N", 0.0, 0.5, 0.4142], ["N", 0.1667, 0.8333, 0.4142], ["N", 0.0, 0.0, 0.4142], ["N", 0.1667, 0.3333, 0.4142], ["N", 0.3333, 0.6667, 0.4142], ["N", 0.3333, 0.1667, 0.4142], ["N", 0.5, 0.5, 0.4142], ["N", 0.6667, 0.8333, 0.4142], ["N", 0.5, 0.0, 0.4142], ["N", 0.6667, 0.3333, 0.4142], ["N", 0.8333, 0.6667, 0.4142], ["N", 0.8333, 0.1667, 0.4142], ["Ga", 0.0, 0.5, 0.3729], ["Ga", 0.1667, 0.8333, 0.3729], ["Ga", 0.0, 0.0, 0.3729], ["Ga", 0.1667, 0.3333, 0.3729], ["Ga", 0.3333, 0.6667, 0.3729], ["Ga", 0.3333, 0.1667, 0.3729], ["Ga", 0.5, 0.5, 0.3729], ["Ga", 0.6667, 0.8333, 0.3729], ["Ga", 0.5, 0.0, 0.3729], ["Ga", 0.6667, 0.3333, 0.3729], ["Ga", 0.8333, 0.6667, 0.3729], ["Ga", 0.8333, 0.1667, 0.3729], ["N", 0.1667, 0.6667, 0.3594], ["N", 0.3333, 1.0, 0.3594], ["N", 0.1667, 0.1667, 0.3594], ["N", 0.3333, 0.5, 0.3594], ["N", 0.5, 0.8333, 0.3594], ["N", 0.5, 0.3333, 0.3594], ["N", 0.6667, 0.6667, 0.3594], ["N", 0.8333, 1.0, 0.3594], ["N", 0.6667, 0.1667, 0.3594], ["N", 0.8333, 0.5, 0.3594], ["N", 0.0, 0.8333, 0.3594], ["N", 1.0, 0.3333, 0.3594], ["H", 0.3333, 1.0, 0.3379], ["H", 0.1667, 0.1667, 0.3379], ["H", 0.3333, 0.5, 0.3379], ["H", 0.5, 0.8333, 0.3379], ["H", 0.6667, 0.6667, 0.3379], ["H", 0.6667, 0.1667, 0.3379], ["H", 0.8333, 0.5, 0.3379], ["H", 0.0, 0.8333, 0.3379], ["H", 1.0, 0.3333, 0.3379], ["Ga", 0.0064, 0.5073, 0.9995], ["Ga", 0.1707, 0.8341, 0.0001], ["Ga", 0.0098, 0.0006, 0.9993], ["Ga", 0.1686, 0.3343, 0.0006], ["Ga", 0.3325, 0.6625, 0.9993], ["Ga", 0.3397, 0.1686, 0.999], ["Ga", 0.4927, 0.4942, 0.9993], ["Ga", 0.6695, 0.829, 0.9995], ["Ga", 0.5035, 0.9987, 0.0029], ["Ga", 0.6729, 0.3336, 0.9989], ["Ga", 0.8283, 0.6624, 0.0011], ["Ga", 0.8431, 0.163, 0.0012], ["N", 0.1689, 0.6699, 0.0145], ["N", 0.3379, 0.001, 0.0135], ["N", 0.1729, 0.1685, 0.0137], ["N", 0.3316, 0.4977, 0.0151], ["N", 0.5034, 0.8328, 0.0127], ["N", 0.5067, 0.3326, 0.0129], ["N", 0.6621, 0.6619, 0.0139], ["N", 0.8378, 0.9926, 0.0143], ["N", 0.6725, 0.1652, 0.0121], ["N", 0.8359, 0.4987, 0.0135], ["N", 0.0003, 0.8299, 0.0125], ["N", 0.0021, 0.3377, 0.0131], ["Ga", 0.1669, 0.6669, 0.0549], ["Ga", 0.3331, 0.0004, 0.055], ["Ga", 0.1676, 0.1672, 0.0547], ["Ga", 0.3332, 0.4995, 0.0551], ["Ga", 0.5004, 0.832, 0.0547], ["Ga", 0.5009, 0.3336, 0.0542], ["Ga", 0.6655, 0.6658, 0.0547], ["Ga", 0.8339, 0.9979, 0.0549], ["Ga", 0.6682, 0.1677, 0.0547], ["Ga", 0.834, 0.4997, 0.0546], ["Ga", 0.9999, 0.833, 0.0543], ["Ga", 0.0013, 0.3352, 0.0546], ["N", 0.0, 0.5, 0.0683], ["N", 0.1667, 0.8333, 0.0683], ["N", 0.0, 0.0, 0.0683], ["N", 0.1667, 0.3333, 0.0683], ["N", 0.3333, 0.6667, 0.0683], ["N", 0.3333, 0.1667, 0.0683], ["N", 0.5, 0.5, 0.0683], ["N", 0.6667, 0.8333, 0.0683], ["N", 0.5, 0.0, 0.0683], ["N", 0.6667, 0.3333, 0.0683], ["N", 0.8333, 0.6667, 0.0683], ["N", 0.8333, 0.1667, 0.0683], ["Ga", 0.0, 0.5, 0.1096], ["Ga", 0.1667, 0.8333, 0.1096], ["Ga", 0.0, 0.0, 0.1096], ["Ga", 0.1667, 0.3333, 0.1096], ["Ga", 0.3333, 0.6667, 0.1096], ["Ga", 0.3333, 0.1667, 0.1096], ["Ga", 0.5, 0.5, 0.1096], ["Ga", 0.6667, 0.8333, 0.1096], ["Ga", 0.5, 0.0, 0.1096], ["Ga", 0.6667, 0.3333, 0.1096], ["Ga", 0.8333, 0.6667, 0.1096], ["Ga", 0.8333, 0.1667, 0.1096], ["N", 0.1667, 0.6667, 0.1231], ["N", 0.3333, 1.0, 0.1231], ["N", 0.1667, 0.1667, 0.1231], ["N", 0.3333, 0.5, 0.1231], ["N", 0.5, 0.8333, 0.1231], ["N", 0.5, 0.3333, 0.1231], ["N", 0.6667, 0.6667, 0.1231], ["N", 0.8333, 1.0, 0.1231], ["N", 0.6667, 0.1667, 0.1231], ["N", 0.8333, 0.5, 0.1231], ["N", 0.0, 0.8333, 0.1231], ["N", 1.0, 0.3333, 0.1231], ["Ga", 0.1667, 0.6667, 0.1644], ["Ga", 0.3333, 1.0, 0.1644], ["Ga", 0.1667, 0.1667, 0.1644], ["Ga", 0.3333, 0.5, 0.1644], ["Ga", 0.5, 0.8333, 0.1644], ["Ga", 0.5, 0.3333, 0.1644], ["Ga", 0.6667, 0.6667, 0.1644], ["Ga", 0.8333, 1.0, 0.1644], ["Ga", 0.6667, 0.1667, 0.1644], ["Ga", 0.8333, 0.5, 0.1644], ["Ga", 0.0, 0.8333, 0.1644], ["Ga", 1.0, 0.3333, 0.1644], ["N", 0.0, 0.5, 0.178], ["N", 0.1667, 0.8333, 0.178], ["N", 0.0, 0.0, 0.178], ["N", 0.1667, 0.3333, 0.178], ["N", 0.3333, 0.6667, 0.178], ["N", 0.3333, 0.1667, 0.178], ["N", 0.5, 0.5, 0.178], ["N", 0.6667, 0.8333, 0.178], ["N", 0.5, 0.0, 0.178], ["N", 0.6667, 0.3333, 0.178], ["N", 0.8333, 0.6667, 0.178], ["N", 0.8333, 0.1667, 0.178], ["Ga", 0.0, 0.5, 0.2193], ["Ga", 0.1667, 0.8333, 0.2193], ["Ga", 0.0, 0.0, 0.2193], ["Ga", 0.1667, 0.3333, 0.2193], ["Ga", 0.3333, 0.6667, 0.2193], ["Ga", 0.3333, 0.1667, 0.2193], ["Ga", 0.5, 0.5, 0.2193], ["Ga", 0.6667, 0.8333, 0.2193], ["Ga", 0.5, 0.0, 0.2193], ["Ga", 0.6667, 0.3333, 0.2193], ["Ga", 0.8333, 0.6667, 0.2193], ["Ga", 0.8333, 0.1667, 0.2193], ["N", 0.1667, 0.6667, 0.2328], ["N", 0.3333, 1.0, 0.2328], ["N", 0.1667, 0.1667, 0.2328], ["N", 0.3333, 0.5, 0.2328], ["N", 0.5, 0.8333, 0.2328], ["N", 0.5, 0.3333, 0.2328], ["N", 0.6667, 0.6667, 0.2328], ["N", 0.8333, 1.0, 0.2328], ["N", 0.6667, 0.1667, 0.2328], ["N", 0.8333, 0.5, 0.2328], ["N", 0.0, 0.8333, 0.2328], ["N", 1.0, 0.3333, 0.2328], ["H", 0.3333, 1.0, 0.2543], ["H", 0.1667, 0.1667, 0.2543], ["H", 0.3333, 0.5, 0.2543], ["H", 0.5, 0.8333, 0.2543], ["H", 0.6667, 0.6667, 0.2543], ["H", 0.6667, 0.1667, 0.2543], ["H", 0.8333, 0.5, 0.2543], ["H", 0.0, 0.8333, 0.2543], ["H", 1.0, 0.3333, 0.2543], ["O", 0.302, 0.1569, 0.7624], ["Al", 0.3863, 0.3678, 0.7093], ["Al", 0.9182, 0.0802, 0.8805], ["Al", 0.711, 0.5733, 0.8953], ["N", 0.9923, 0.0331, 0.7647], ["O", 0.079, 0.0281, 0.9614], ["O", 0.5331, 0.2269, 0.9143], ["O", 0.601, 0.563, 0.7682], ["Al", 0.6431, 0.7282, 0.7856], ["Al", 0.3074, 0.3234, 0.6454], ["O", 0.4389, 0.7883, 0.6715], ["O", 0.0696, 0.8783, 0.9141], ["N", 0.7782, 0.3774, 0.8602], ["O", 0.8187, 0.6598, 0.6308], ["Ge", 0.8275, 0.7779, 0.844], ["Al", 0.2498, 0.9368, 0.7095], ["N", 0.9239, 0.6775, 0.8424], ["O", 0.5761, 0.1967, 0.6742], ["N", 0.3008, 0.6384, 0.9615], ["Ge", 0.0995, 0.7553, 0.8292], ["N", 0.1782, 0.4974, 0.6844], ["O", 0.3244, 0.9745, 0.9123], ["O", 0.6948, 0.8015, 0.7508], ["O", 0.2222, 0.3057, 0.7284], ["Ge", 0.9934, 0.9628, 0.7995], ["O", 0.7119, 0.4517, 0.8077], ["Al", 0.2152, 0.0047, 0.9409], ["N", 0.4653, 0.4838, 0.9602], ["O", 0.7536, 0.7275, 0.9147], ["Al", 0.8398, 0.5157, 0.9462], ["O", 0.0602, 0.4845, 0.8739], ["N", 0.2773, 0.4767, 0.9087], ["Al", 0.5747, 0.5733, 0.6717], ["O", 0.8558, 0.1515, 0.8529], ["Al", 0.7211, 0.3105, 0.7932], ["O", 0.454, 0.4505, 0.8144], ["Al", 0.306, 0.4908, 0.9467], ["N", 0.1273, 0.9155, 0.812], ["O", 0.9483, 0.8278, 0.6785], ["O", 0.6834, 0.8189, 0.9599], ["O", 0.1944, 0.6932, 0.9097], ["Ge", 0.3627, 0.715, 0.8209], ["O", 0.6644, 0.4765, 0.6711], ["O", 0.1618, 0.3246, 0.961], ["O", 0.8527, 0.5444, 0.9088], ["O", 0.7075, 0.3343, 0.6294], ["Al", 0.5544, 0.4206, 0.7907], ["Al", 0.257, 0.3183, 0.8919], ["O", 0.3869, 0.366, 0.8671], ["O", 0.9603, 0.9752, 0.6288], ["O", 0.7123, 0.3438, 0.9592], ["Al", 0.0425, 0.1562, 0.9461], ["O", 0.5212, 0.0151, 0.6326], ["O", 0.6823, 0.034, 0.685], ["O", 0.7481, 0.092, 0.7534], ["N", 0.8082, 0.8301, 0.8078], ["Al", 0.8106, 0.5053, 0.6472], ["Ge", 0.7183, 0.2011, 0.8538], ["Al", 0.4835, 0.0514, 0.826], ["O", 0.8813, 0.3757, 0.7752], ["O", 0.3247, 0.9758, 0.6755], ["O", 0.8893, 0.1294, 0.966], ["N", 0.1467, 0.298, 0.6301], ["Al", 0.8391, 0.267, 0.7444], ["Al", 0.5895, 0.1094, 0.7041], ["O", 0.3683, 0.158, 0.9608], ["Al", 0.0717, 0.4777, 0.7868], ["Al", 0.8986, 0.4288, 0.8898], ["Al", 0.0119, 0.4568, 0.6673], ["Al", 0.6383, 0.6329, 0.7324], ["Al", 0.4041, 0.1515, 0.6624], ["O", 0.3047, 0.6828, 0.6304], ["O", 0.1507, 0.4938, 0.7551], ["O", 0.0559, 0.3668, 0.8149], ["Al", 0.8799, 0.1551, 0.6937], ["O", 0.1969, 0.8483, 0.961], ["O", 0.4315, 0.0426, 0.726], ["N", 0.494, 0.5532, 0.7066], ["N", 0.1016, 0.128, 0.8213], ["O", 0.8235, 0.1441, 0.6278], ["O", 0.1536, 0.0366, 0.7144], ["Al", 0.1797, 0.8341, 0.8939], ["O", 0.0912, 0.2336, 0.8732], ["O", 0.2064, 0.8001, 0.8593], ["O", 0.908, 0.535, 0.6822], ["N", 0.9079, 0.0414, 0.9183], ["O", 0.4929, 0.7119, 0.8009], ["N", 0.8962, 0.913, 0.8694], ["Al", 0.6729, 0.2107, 0.9319], ["Al", 0.1832, 0.6876, 0.9475], ["Al", 0.6181, 0.8647, 0.6652], ["O", 0.2143, 0.8642, 0.6293], ["O", 0.2753, 0.0805, 0.869], ["O", 0.1602, 0.6436, 0.809], ["Al", 0.3302, 0.5997, 0.6604], ["O", 0.9751, 0.509, 0.6333], ["O", 0.6941, 0.7593, 0.6752], ["Al", 0.9129, 0.879, 0.9068], ["O", 0.8743, 0.005, 0.7139], ["Ge", 0.4314, 0.104, 0.8874], ["N", 0.6667, 0.5977, 0.8574], ["O", 0.5129, 0.3256, 0.7219], ["Al", 0.3508, 0.8619, 0.6474], ["O", 0.6668, 0.1664, 0.816], ["O", 0.3579, 0.1999, 0.6303], ["O", 0.8239, 0.2814, 0.9115], ["O", 0.0051, 0.5581, 0.9604], ["O", 0.9984, 0.1227, 0.6738], ["O", 0.5801, 0.4746, 0.9185], ["O", 0.3401, 0.2617, 0.6785], ["O", 0.3961, 0.8827, 0.8153], ["N", 0.4431, 0.5159, 0.6418], ["Al", 0.7031, 0.186, 0.6478], ["Ge", 0.2366, 0.0825, 0.8319], ["Al", 0.6401, 0.6325, 0.9448], ["N", 0.5411, 0.0709, 0.8642], ["Al", 0.947, 0.6914, 0.701], ["O", 0.7821, 0.6211, 0.9629], ["Al", 0.8171, 0.9822, 0.7483], ["O", 0.1112, 0.7743, 0.7161], ["O", 0.2674, 0.219, 0.92], ["O", 0.632, 0.0477, 0.9451], ["Al", 0.7678, 0.5101, 0.8411], ["Al", 0.1485, 0.4276, 0.7214], ["O", 0.6874, 0.8521, 0.6314], ["N", 0.3591, 0.6168, 0.853], ["Ge", 0.0462, 0.2411, 0.8365], ["O", 0.8659, 0.2804, 0.671], ["Al", 0.8316, 0.8143, 0.6473], ["Al", 0.7567, 0.9947, 0.9439], ["Ge", 0.4684, 0.52, 0.8481], ["Al", 0.445, 0.3167, 0.9364], ["Ge", 0.232, 0.5738, 0.8856], ["Al", 0.9831, 0.1456, 0.6381], ["O", 0.9684, 0.2845, 0.7211], ["O", 0.5735, 0.2793, 0.7736], ["O", 0.4063, 0.1527, 0.8189], ["O", 0.7791, 0.5983, 0.7209], ["Al", 0.4572, 0.1893, 0.7467], ["Ge", 0.1544, 0.1359, 0.7459], ["Al", 0.0001, 0.9897, 0.694], ["Al", 0.6894, 0.4182, 0.7051], ["O", 0.7148, 0.2768, 0.7212]]}, "definitions": "The barrier for holes is the channel's valence edge less the insulator's, and that for electrons is the insulator's conduction edge less the channel's. By our own rule, the glass's valence edge passes over one filled level for every 20 anions, which in oxides usually puts it 0.2 to 0.7 eV under the highest, and with nitrogen can put it further. Its conduction edge passes over up to as many empty levels that are spread over fewer than ten atoms.", "run_times": ["r²SCAN and HSE06 on the channel's crystal (4 atoms): 11 s on 16 vCPUs (Intel Xeon).", "melt, quench and vibrations of the glass with PET-MAD, 6 runs (125 atoms): 2,098 to 2,444 s each on 4 vCPUs (AMD EPYC).", "r²SCAN relaxation of the glass in the DFT code, 6 runs (125 atoms): 81 to 798 s each on 16 vCPUs (AMD EPYC, Intel Xeon).", "levels of the glass in the DFT code, once with HSE06 and twice with dielectric-dependent PBE0, 6 runs (125 atoms): 201 to 594 s each on 16 vCPUs (AMD EPYC, Intel Xeon).", "melt and quench of the insulator on the channel with PET-MAD, 10 runs (311 atoms): 897 to 3,128 s each on 16 vCPUs (AMD EPYC, Intel Xeon).", "r²SCAN relaxation of the stack in the DFT code, 10 runs (401 atoms): 257 to 1,066 s each on 16 vCPUs (AMD EPYC, Intel Xeon)."]}